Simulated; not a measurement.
{"material": "amorphous Sn₄₇Zn₃₉In₈Ge₆ oxide", "nominal_atomic_percent": {"Ge": 2.33, "In": 3.11, "O": 61.09, "Sn": 18.29, "Zn": 15.18}, "how_its_cells_were_made": "The learned potential PET-MAD-S 1.6 cooled 6 melts of about 99 atoms (starting temperature 3100 to 3600 K) at 69 to 80 K/ps, with its pressure corrected to DFT's, to 45% of their starting temperature, and then to 300 K in a few ps. VASP, in r²SCAN+rVV10 without spin, then relaxed each glass's atoms and volume at 0 K. Springs kept the hot anions from pairing. So fast a quench leaves more disorder than a real glass has, and the composition may really crystallise or unmix.", "cell": "Number 4 of 6. One cell's values scatter about the glass's.", "atoms_in_the_cell": {"Ge": 2, "In": 2, "O": 60, "Sn": 19, "Zn": 15}, "structure": {"method": "A learned potential's quench, last relaxed in r²SCAN+rVV10 by our DFT code.", "cubic_cell_side_angstrom": 10.691, "positions_angstrom": {"Ge": [[3.86, 4.44, 0.89], [6.38, 8.52, 8.71]], "In": [[3.76, 7.98, 0.64], [9.73, 2.11, 2.28]], "O": [[8.69, 4.68, 8.0], [1.03, 9.93, 1.47], [10.56, 0.38, 6.76], [9.25, 8.77, 4.46], [6.48, 0.32, 3.56], [7.8, 9.52, 9.02], [7.61, 6.86, 9.01], [0.31, 4.77, 2.8], [8.02, 2.88, 5.8], [2.02, 1.0, 10.11], [4.08, 0.9, 2.43], [9.52, 1.95, 0.26], [10.54, 5.21, 6.05], [5.49, 8.53, 2.01], [5.5, 3.09, 4.17], [10.09, 5.02, 10.23], [1.14, 2.11, 2.26], [1.06, 6.12, 8.24], [2.61, 4.6, 4.92], [5.3, 0.88, 6.19], [2.22, 3.19, 7.63], [9.67, 7.82, 7.07], [5.61, 3.33, 7.13], [1.29, 9.79, 4.4], [4.1, 9.88, 4.73], [2.93, 4.11, 10.13], [5.46, 4.95, 9.11], [5.01, 3.14, 1.0], [10.24, 10.5, 9.24], [1.2, 7.03, 4.54], [6.1, 8.05, 6.99], [7.39, 4.05, 0.06], [2.97, 4.56, 2.42], [2.74, 7.92, 2.55], [6.85, 0.82, 0.63], [5.46, 7.7, 9.97], [6.16, 5.19, 3.12], [8.56, 5.86, 4.28], [7.74, 6.53, 1.32], [3.56, 5.49, 7.38], [9.66, 0.57, 3.62], [10.37, 2.79, 8.26], [3.23, 8.06, 6.55], [8.3, 3.53, 2.87], [2.36, 0.4, 7.42], [10.17, 7.85, 9.91], [8.87, 9.63, 1.44], [10.33, 7.42, 2.31], [6.43, 5.56, 5.97], [2.83, 1.84, 4.63], [4.35, 6.85, 4.43], [4.79, 5.95, 0.97], [2.49, 8.88, 9.5], [4.12, 10.09, 0.39], [5.18, 9.89, 8.4], [4.57, 1.81, 9.13], [2.08, 6.51, 0.53], [7.63, 2.0, 8.83], [7.86, 10.69, 6.47], [0.45, 2.58, 5.18]], "Sn": [[6.83, 1.73, 7.03], [2.83, 8.38, 4.49], [8.99, 3.38, 9.65], [1.39, 6.43, 2.41], [5.64, 10.47, 1.76], [4.82, 6.66, 6.34], [3.58, 0.02, 9.25], [9.63, 6.4, 8.67], [4.73, 1.2, 4.3], [7.21, 4.28, 4.59], [1.4, 0.75, 5.51], [1.71, 4.87, 6.68], [9.93, 7.0, 5.14], [4.06, 3.61, 8.39], [1.64, 3.37, 3.69], [0.85, 1.26, 8.52], [9.24, 9.77, 7.6], [10.36, 9.5, 2.86], [6.51, 5.94, 10.49]], "Zn": [[6.61, 3.52, 1.93], [8.58, 0.16, 10.62], [6.19, 7.01, 2.73], [9.0, 7.86, 0.74], [2.35, 0.69, 1.5], [9.78, 3.37, 6.43], [6.12, 2.2, 10.22], [8.07, 10.53, 4.51], [9.09, 5.44, 2.4], [2.23, 7.65, 8.13], [4.35, 4.8, 3.91], [1.31, 5.19, 10.06], [0.73, 9.24, 10.4], [4.88, 9.7, 6.48], [6.82, 4.81, 7.71]]}}, "density": {"method": "The volume that VASP's r²SCAN+rVV10 gave after the learned potential's quench.", "known_error": "It was 4% from the measured density (root mean square) in 45 oxide glasses and dense films.", "g_per_cm3": 6.21}, "thermal_conductivity": {"method": "Calculated by the harmonic theory of Allen and Feldman, in r²SCAN+rVV10 without spin, by our plane-wave PAW DFT code. That relaxed the cell's atoms again at its volume, to 0.003 eV/Å, and found its force constants by perturbation theory, at 500 eV and Γ. They were interpolated to 4×4×4 wavevectors, with the long-ranged forces of the Born charges. A mode's diffusivity sums its couplings to the others by the heat flux, and we gave that sum's delta function a Gaussian's standard deviation of 1 meV, which is four spacings of the lower half of the modes. The modes have Bose–Einstein statistics, and the structure is frozen at every temperature. Anharmonicity, the long free paths of sound waves, any electrons' heat and a film's interfaces are left out.", "known_error": "It usually reads low, and it failed its check on films. For about 55 bulk oxide glasses at room temperature, it gave a median 0.8 of the measured value, and 0.65 to 1.1 for eight in ten. About a quarter of those were measured as diffusivities, which we multiplied by our own heat capacities. For 19 oxide and nitride films the median was 0.8 too, but that range was 0.5 to 1.6, and it predicted the changes between one laboratory's films no better than assuming none. In–Zn and In–Ga–Zn oxides read 0.45 to 0.75, and no oxide of Hf or Zr could be checked. Other temperatures are nearly unchecked, and the cold values can be much lower still, as Si₃N₄'s was at 100 K.", "at_300_k_w_per_m_k": 0.832, "along_x_y_and_z_at_300_k_w_per_m_k": [0.853, 0.848, 0.796], "by_temperature_w_per_m_k": {"100 K": 0.473, "150 K": 0.619, "200 K": 0.717, "250 K": 0.785, "300 K": 0.832, "400 K": 0.891, "500 K": 0.923, "600 K": 0.942}}, "dielectric_response": {"method": "Perturbation theory in r²SCAN+rVV10 by our DFT code, on a shifted 2×2×2 mesh, with the ions' part from the harmonic modes at Γ. One soft mode can dominate that part in a cell.", "known_error": "These weren't themselves checked against measurements. In 356 oxide cells both constants were a median 2% above those of a method in VASP, whose static constant erred by about 25% against measured oxides. That one was 1.6 to 1.8 times too high for five of nine films with much La or Zr, and only 0.4 to 0.6 of the four highest measured constants, those of Nb₂O₅, SrTa₂O₆, LaLuO₃ and a bismuth borate.", "electronic_dielectric_constant": 4.23, "static_dielectric_constant": 14.5, "mean_born_charges_e": {"Ge": 3.63, "In": 3.42, "O": -2.06, "Sn": 4.02, "Zn": 2.19}}, "run_times": ["r²SCAN+rVV10 relaxation, perturbation theory with a field and Allen–Feldman sums in our DFT code (98 atoms): 664 s on 16 vCPUs (AMD EPYC)."]}